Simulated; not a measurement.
{"formula": "Na2YReN4", "space_group": "I2_12_12_1", "property": "refractive index and optical absorption", "method": {"name": "r²SCAN by independent particles, moved to HSE06's gap, without excitons, local fields, phonons or spin–orbit coupling", "program": "dft", "known_error": "In our tests on 54 crystals with direct gaps over 1.2 eV, it missed the refractive index measured below the gap by 3% on average, while Abbe numbers were about a quarter too high, and absorption near the edge was often only half the measured."}, "notes": ["If p, d or f levels of Re form a band edge, spin–orbit coupling mixes them, which can brighten a weak or forbidden transition, though not one that parity forbids, and can shrink the spread between polarisations.", "The onsets share the error of HSE06's gap. In our tests on 150 semiconductors to which it gave 1 to 4 eV, HSE06 missed the measured gap by 0.3 eV on average, and was up to about 1 eV too narrow in ionic ones.", "The remaining notes are on the crystal's structure and ground state.", "The gap in r²SCAN is typically 20 to 30% too narrow, by our tests."], "structure": {"cell": {"a": 6.918, "b": 7.503, "c": 8.865}, "sites": [["Na", "4a", 0.0518, 0, 0.25], ["Na", "4b", 0.25, 0.7713, 0], ["Y", "4b", 0.25, 0.2366, 0], ["Re", "4a", 0.6122, 0, 0.25], ["N", "8d", 0.0102, 0.0255, 0.9351], ["N", "8d", 0.2289, 0.3105, 0.2489]], "relaxed_in": "r²SCAN", "starting_structure": "a calculated one from the Alexandria database"}, "values": {"refractive_index_at_long_wavelengths": 2.39, "electronic_permittivity": 5.71, "refractive_index_at_589_nm": 2.56, "refractive_index_at_589_nm_by_polarisation": {"along a": 2.47, "along b": 2.56, "along c": 2.66}, "birefringence_at_long_wavelengths": 0.159, "birefringence_at_589_nm": 0.199, "abbe_number": null, "onset_of_direct_absorption_at_1_per_μm_eV": 2.57, "onset_above_band_gap_eV": 0.03, "onset_of_direct_absorption_at_10_per_μm_eV": 3.2, "direct_absorption_at_589_nm_per_μm": 0, "efficiency_of_an_ideal_solar_cell_0.5_μm_thick_by_direct_absorption_percent": 10.6}, "ground_state": {"method": "r²SCAN", "program": "dft", "energy_above_hull_meV_per_atom": 38, "magnetic_order": "none"}, "notes_on_the_results": {"notes": ["Every transition is moved up by 0.64 eV, which makes the least direct gap 2.56 eV, as in HSE06. That is also its band gap, to within 0.02 eV.", "The transition across r²SCAN's least direct gap, at Γ, is weak: its Kane energy 2|p|²/m is 0.67 eV, as a mean over polarisations (0.00 along a, 0.00 along b and 2.0 along c). The first transition at that point whose mean Kane energy is 1 eV or more lies 1.88 eV higher.", "Some polarisation reaches 1 per μm at 2.56 eV, and at 2.85 eV all of them do, a spread of 0.29 eV. By axis, it is first reached at 2.84 eV along a, 2.85 eV along b and 2.56 eV along c.", "Up to 10 eV, the mean ε₂, smoothed by 0.1 eV, has peaks of 6.6 at 4.3 eV, 7.0 at 5.9 eV and 6.0 at 8.0 eV.", "The mean index rises by 0.2305 from 656 to 486 nm, for an Abbe number of 6.8, which doesn't count, since the crystal absorbs at or near those wavelengths.", "Sunlight (AM1.5G) offers 5.7 mA/cm² above the band gap of 2.54 eV, of which a film 500 nm thick on a mirror, with no reflection at its front, absorbs 5.1. With only the radiative loss of a perfect absorber with that gap, a film's efficiency would be 10.6%."]}, "run_times": {"this_property": ["HSE06 single point with band energies (16 atoms, 45 k-points, bands at 7 k-points): 31 s on 16 vCPUs (Intel Xeon).", "r²SCAN single point with independent-particle optics (16 atoms, 4×4×4 k-mesh, 134 bands, k·p interpolation between the k-points): 38 s on 4 vCPUs (AMD EPYC).", "r²SCAN single point with independent-particle optics (16 atoms, 4×4×4 k-mesh, 1 k-point for the optics, 44 empty bands): 13 s on 4 vCPUs (AMD EPYC).", "Together these used 12 vCPU-minutes."]}}